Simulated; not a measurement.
{"formula": "YInSeS", "space_group": "P-6m2", "property": "Seebeck coefficient against doping and temperature", "of": {"carriers": "electrons"}, "method": {"name": "Boltzmann equation at a constant relaxation time, on HSE06's bands with spin–orbit coupling, as our own script fitted them to its levels and r²SCAN's", "program": "The DFT code and BoltzTraP2 26.3.1", "known_error": "In our tests on 16 doped crystals with gaps under 1 eV in r²SCAN, it missed 66 measured coefficients by 20 μV/K in the median, and nine in ten by under 70. Our checks add no k-points between the lines that a note describes, so a value can occasionally be off by several times what they show, above all where many bands cross near an edge, as in a supercell."}, "notes": ["Each mass is that of one parabolic band with as many electrons and the same conductivity or Seebeck coefficient.", "The values without an axis are for grains of all orientations side by side.", "While one sign of carrier conducts, the coefficient depends on how the relaxation time changes with energy, and not on its length. The second set of values has scattering in proportion to the density of states, which in doped crystals missed measurements by more, nearly always falling short, and sometimes had the wrong sign.", "The highest power factor is sought among the dopings of 10¹⁷ to 10²¹ per cm³ that give the coefficient the carriers' own sign, and leave the Fermi level within 0.5 eV of the gap.", "Doping only moves the Fermi level in the static crystal's bands, which is crude at 10²¹ per cm³. Phonon drag and polarons are left out, and whether the crystal can be so doped or so heated isn't calculated."], "caution": "The crystal's structure or ground state is in some doubt; see the notes after the results.", "values": {"net_doping_per_cm3": [1e+18, 1e+19, 1e+20, 1e+21], "seebeck_coefficient_microvolt_per_K": {"300 K": [-443, -259, -147, -69], "600 K": [-629, -434, -258, -110], "900 K": [-700, -513, -321, -149]}, "seebeck_coefficient_with_scattering_by_density_of_states_microvolt_per_K": {"300 K": [-349, -160, -17, -45], "600 K": [-483, -287, -113, -61], "900 K": [-516, -377, -192, -85]}, "seebeck_coefficient_by_axis_microvolt_per_K": {"a": {"300 K": [-443, -259, -143, -72], "600 K": [-628, -433, -258, -119], "900 K": [-711, -519, -328, -161]}, "c": {"300 K": [-444, -262, -161, -62], "600 K": [-632, -436, -258, -87], "900 K": [-669, -493, -299, -108]}}, "conductivity_over_relaxation_time_1e18_per_ohm_m_s": {"300 K": [0.046, 0.45, 3.5, 23], "600 K": [0.03, 0.3, 2.7, 21], "900 K": [0.024, 0.24, 2.3, 20]}, "conductivity_over_relaxation_time_by_axis_1e18_per_ohm_m_s": {"a": {"300 K": [0.053, 0.51, 3.9, 24], "600 K": [0.034, 0.33, 3.1, 23], "900 K": [0.027, 0.27, 2.6, 23]}, "c": {"300 K": [0.034, 0.32, 2.5, 20], "600 K": [0.023, 0.23, 2.1, 16], "900 K": [0.018, 0.17, 1.7, 13]}}, "undoped_seebeck_coefficient_microvolt_per_K": {"600 K": 518, "900 K": 380}, "undoped_seebeck_coefficient_with_scattering_by_density_of_states_microvolt_per_K": {"600 K": 909, "900 K": 646}, "undoped_seebeck_coefficient_by_axis_microvolt_per_K": {"a": {"600 K": 229, "900 K": 190}, "c": {"600 K": 806, "900 K": 572}}, "undoped_conductivity_over_relaxation_time_1e18_per_ohm_m_s": {"600 K": 4.9e-05, "900 K": 0.0043}, "undoped_conductivity_over_relaxation_time_by_axis_1e18_per_ohm_m_s": {"a": {"600 K": 3.7e-05, "900 K": 0.0033}, "c": {"600 K": 7.4e-05, "900 K": 0.0065}}, "undoped_carriers_of_each_sign_per_cm3": {"600 K": 400000000000000.0, "900 K": 3.9e+16}, "fermi_level_above_the_conduction_band_bottom_eV": {"300 K": [-0.06, 0.0, 0.09, 0.22], "600 K": [-0.22, -0.1, 0.03, 0.2], "900 K": [-0.41, -0.23, -0.04, 0.18]}, "conductivity_mass_in_electron_masses": {"300 K": [0.61, 0.63, 0.81, 1.2], "600 K": [0.93, 0.94, 1.0, 1.3], "900 K": [1.2, 1.2, 1.2, 1.4]}, "seebeck_mass_in_electron_masses": {"300 K": [0.68, 0.73, 1.3, 2.4], "600 K": [1.4, 1.5, 1.7, 2.0], "900 K": [1.8, 1.8, 1.9, 2.0]}, "highest_power_factor_over_relaxation_time_1e10_W_per_m_K2_s": {"300 K": 13, "600 K": 28, "900 K": 44}, "doping_at_that_power_factor_per_cm3": {"300 K": 5e+20, "600 K": 6e+20, "900 K": 9e+20}, "seebeck_coefficient_at_that_power_factor_microvolt_per_K": {"300 K": -100, "600 K": -148, "900 K": -160}, "gap_of_these_bands_eV": 1.16}, "structure": {"cell": {"a": 4.017, "c": 15.207}, "sites": [["Y", "2g", 0, 0, 0.2426], ["In", "1c", "1/3", "2/3", 0], ["In", "1f", "2/3", "1/3", 0.5], ["Se", "2h", "1/3", "2/3", 0.3517], ["S", "2i", "2/3", "1/3", 0.1453]], "relaxed_in": "r²SCAN+rVV10", "starting_structure": "a calculated one from the Open Quantum Materials Database"}, "ground_state": {"method": "r²SCAN+rVV10", "program": "dft", "energy_above_hull_meV_per_atom": 73, "magnetic_order": "none"}, "notes_on_the_results": {"notes": ["The bands are r²SCAN's, corrected by a fit to HSE06's own levels at 38 k-points. Near the edges the fit misses a point that is left out of it by about 5 meV, on average.", "The bands have a gap of 1.16 eV, against a gap of 0.91 eV in r²SCAN with spin–orbit coupling.", "The sums count the calculated bands' states within 1.2 eV of the band edges, with BoltzTraP2's limit on the Fermi function's argument (fd._FD_XMAX) set to 60. For the second set, our script finds the mean squared velocity at each energy in bins of 0.005 meV, on up to eight randomly shifted k-meshes.", "BoltzTraP2 interpolated the bands from 174 k-points that symmetry leaves distinct, and misses further points near the edges by about 2 meV. The crystal's lattice planes lie up to 15.2 Å apart, so each k-point near a band edge was put on a line of 12 across the zone, at right angles to those planes. As a check, the sums were repeated with lines of half as many, and with a Fourier series that is smoother from one line to the next, each time with other random shifts. That changes the given tables of Seebeck coefficients and conductivities by 2% or less, with a coefficient's size taken as at least 86 μV/K and at most 500.", "At 900 K and light doping, the undoped crystal's own electrons and holes shrink the second set's values. Those values then hang on the gap.", "The undoped values hang on the gap, and the coefficient above all on the assumption that electrons and holes have the same relaxation time. At 600 and 900 K they hold only for a perfect crystal, since a real one's defects can outnumber so few carriers. At 300 K so few carriers cross the gap that they aren't given.", "The remaining notes are on the crystal's structure and ground state.", "At its size, the gap in r²SCAN+rVV10 is typically 20 to 40% too narrow, by our tests, and can be under half the real one."]}, "run_times": {"this_property": ["r²SCAN single point, 2 runs (8 atoms): 9 s (72 k-points) and 14 s (243 k-points) on 4 vCPUs (AMD EPYC).", "r²SCAN single point with band energies, 2 runs (8 atoms, 128 k-points): 14 s (bands at 27 k-points) and 20 s (bands at 79 k-points) on 4 vCPUs (AMD EPYC).", "r²SCAN+SOC single point with band energies, 4 runs (8 atoms, 98 k-points): from 9 s (bands at 18 k-points) to 16 s (bands at 24 k-points) on 16 vCPUs, summing to 52 s.", "r²SCAN+SOC single point with band energies (8 atoms, 98 k-points, bands at 8 k-points): 31 s on 4 vCPUs (Intel Xeon).", "Gaussian-process model of a hybrid's correction to the bands, 3 runs: 1 to 2 s each on 4 vCPUs (AMD EPYC), summing to 5 s.", "HSE06+SOC single point with band energies, 2 runs (8 atoms, 32 k-points, light settings): 5.2 min (bands at 12 k-points) and 5.6 min (bands at 18 k-points) on 16 vCPUs (Intel Xeon).", "r²SCAN+SOC single point with band energies (8 atoms, 98 k-points, bands at 106 k-points): 51 s on 16 vCPUs (Intel Xeon).", "BoltzTraP2, band interpolation and Boltzmann transport, 3 runs (8 atoms, 12 bands): from 16 s (174 irreducible k-points) to 20 s (120 irreducible k-points) on 4 vCPUs (Intel Xeon), summing to 53 s.", "Together these used 3.5 vCPU-hours."]}}